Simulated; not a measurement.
{"formula": "Ag5InSn", "space_group": "C2/c", "property": "Mössbauer parameters", "of": {"nucleus": "119Sn"}, "method": {"name": "r²SCAN", "program": "dft", "known_error": "In our tests its isomer shifts missed 27 measured ones by 0.12 mm/s on average, and its splittings were typically a quarter off, and too large for tin(II)."}, "notes": ["The parameters are for atoms at rest. Velocities are for the γ ray of 23.87 keV. The splitting has the sign of eQVzz, for the excited level's tabulated quadrupole moment Q of −132 mb (Stone, IAEA, INDC(NDS)-0833, 2021).", "The isomer shift is against CaSnO₃ or SnO₂, from the density at the nucleus by a straight line that is fitted to the measured shifts of 27 sites. How well it ranks similar crystals hasn't been tested.", "Spin–orbit coupling is left out, which can move the gradients at and beside In and Sn. In our tests it moved some heavy elements' by next to nothing, and Bi's in Bi₂Se₃ by over half.", "The remaining notes are on the crystal's structure and ground state.", "r²SCAN puts grey tin, the reference for Sn, about 0.1 eV per atom too far below white tin, the metal (against the real difference in Mehl et al., arXiv:2010.07168). So a metal's formation energy can be about 0.1 eV too high for each Sn atom, as our fit to measured intermetallics also finds, with a wide scatter. That changes its energy above the hull only where elemental Sn is a competing phase."], "structure": {"cell": {"a": 12.359, "b": 8.051, "c": 5.473, "beta": 98.98}, "sites": [["Ag", "4e", 0, 0.609, 0.25], ["Ag", "8f", 0.1027, 0.0607, 0.6552], ["Ag", "8f", 0.1917, 0.4073, 0.5219], ["In", "4e", 0, 0.2556, 0.25], ["Sn", "4c", 0.25, 0.25, 0]], "relaxed_in": "r²SCAN", "starting_structure": "a calculated one from the Alexandria database"}, "values": {"sites": {"Sn": {"isomer_shift_mm_per_s": 2.21, "quadrupole_splitting_mm_per_s": -1.1, "Vzz_1e21_V_per_m2": 13.1, "asymmetry": 0.28, "Vzz_axis": "at 75° to its shortest bond (to Ag)"}}}, "ground_state": {"method": "r²SCAN", "program": "dft", "energy_above_hull_meV_per_atom": 42, "magnetic_order": "none"}, "notes_on_the_results": {"notes": ["By Löwdin's projections, Sn's valence shell holds 1.64 s and 3.16 p electrons, of which the p orbital along the axis of Vzz holds 0.91 electrons, and the two across it 1.13 each on average. These counts move charge from anions to cations, so they compare only between sites with like neighbours, and to about 0.03 electron. In our tests such counts followed large changes of a gradient, but not always those of about 10%. In a few test crystals an s electron was worth about +3.6 mm/s of shift, and a p electron −0.4."]}, "run_times": {"this_property": ["r²SCAN single point with electric field gradients, 2 runs (14 atoms): 35 s (324 k-points) and 53 s (768 k-points) on 16 vCPUs (Intel Xeon).", "r²SCAN single point (14 atoms, 324 k-points): 36 s on 16 vCPUs (Intel Xeon).", "Together these used 33 vCPU-minutes."]}}